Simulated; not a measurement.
{"formula": "MgTi2O5", "space_group": "Cmcm", "property": "point defect", "of": {"defect": "Ti on Mg's site"}, "method": {"name": "r²SCAN supercell at one k-point, searched from several starting structures in PBEsol, relaxed in VASP, given its energies by single points in our DFT code, corrected for its size, and set against HSE06's band edges", "program": "VASP 6.6.1 for the supercells' structures, with our DFT code for their energies, our DFT code for the band edges and the permittivity, and pydefect 0.10.1 for the correction", "known_error": "This sort of defect wasn't checked systematically, but donors' levels deeper than 0.1 eV were 0.4 eV from measured ones on average, and anion vacancies' 0.6 eV; formation energies were 0.5 eV off for Schottky and Frenkel pairs, nearly all in halides, and a like calculation of neutral oxygen vacancies was 0.8 eV off. All those tests but the oxygen vacancies' had VASP's energies for the supercells, and not our DFT code's. The cells weren't relaxed again in our DFT code, which would usually change the energies only slightly. A capture's relaxation and emission peak are more sensitive to that."}, "notes": ["Charges from +2 to 0 were calculated, in a supercell of 80 atoms whose images lie 9.7 Å apart. There, at one mean-value k-point, away from Γ, VASP relaxed eight defect structures with PBEsol, and then, with r²SCAN, the best at each charge that the defect held. A relaxation stops, often at its first step in the second functional, once it is predicted to gain under 4 meV more in the first or 8 meV in the second, and that gain is counted. One that runs out of steps may have up to 50 meV left. The size correction (after Kumagai and Oba) uses a static permittivity of 19 to 27 by axis.", "Where Ti has a partly filled d or f shell, its levels are less sure, since r²SCAN misplaces such a shell.", "Only the nearest neighbours are listed, so longer bonds may be left out. In such a compound of Ti, HSE06's gap may be too wide as well as too narrow, and the levels' depths err with it. The edges' error also passes into the formation energies of charged states, and of those with a shallow or localised carrier.", "The remaining notes are on the crystal's structure and ground state.", "In a wide-gap oxide of Ti, V, Nb, Ta, Mo or W, the gap in r²SCAN is typically 0 to 15% below the measured edge of absorption, by our tests."], "caution": "Some of these results are doubtful; see the notes after them.", "structure": {"cell": {"a": 3.729, "b": 9.725, "c": 10.015}, "sites": [["Mg", "4c", 0, 0.196, 0.25], ["Ti", "8f", 0, 0.1328, 0.5672], ["O", "4c", 0, 0.7832, 0.25], ["O", "8f", 0, 0.0465, 0.113], ["O", "8f", 0, 0.3137, 0.0623]], "relaxed_in": "r²SCAN", "starting_structure": "a calculated one from the Materials Project"}, "values": {"host_band_gap_eV": 4.48, "stable_charges": [2, 1, 0], "further_charges_may_be_stable": true, "transition_levels": [{"charges": "+2/+1", "above_valence_band_eV": 3.78, "below_conduction_band_eV": 0.71, "kind": "electron localised at the defect"}, {"charges": "+1/0", "above_valence_band_eV": null, "below_conduction_band_eV": null}], "formation_energy_with_fermi_level_at_valence_band_top_eV": {"+2": -7.76, "+1": -3.98, "0": null}, "formation_energy_with_fermi_level_in_mid_gap_eV": -3.28, "growth_for_these_energies": {"favours_the_defect": "most", "chemical_potentials_from_elements_at_0_K_eV": {"Ti": -2.29, "Mg": -2.36}, "in_equilibrium_with": ["solid Mg₁₁Ti₂₅O₆₀ from the Materials Project"]}, "opposite_growth": {"chemical_potentials_from_elements_at_0_K_eV": {"Ti": -7.79, "Mg": -5.11}, "in_equilibrium_with": ["O₂ gas at 1000 K and 1 bar", "solid MgTiO₃ from the Materials Project"], "adds_to_formation_energy_eV": 2.75}, "unpaired_electrons": {"+2": 0, "+1": 1}, "capture_of_a_carrier": {"charge_before": 1, "captures": "hole", "zero_phonon_line_eV": 3.78, "relaxation_energy_eV": 0.82, "mean_phonon_energy_meV": 82, "huang_rhys_factor": 10.1, "classical_barrier_to_nonradiative_capture_eV": 2.65, "emission_peak_if_radiative_eV": 2.95, "emission_width_at_300_K_eV": 0.64}}, "ground_state": {"method": "r²SCAN", "program": "our DFT code", "energy_above_hull_meV_per_atom": 0, "magnetic_order": "none"}, "notes_on_the_results": {"notes": ["Aligned by the mean electrostatic potential, HSE06's valence-band top lies 0.66 eV below r²SCAN's, and its conduction-band bottom 0.58 eV above r²SCAN's, whose gap is 3.24 eV with the supercell's settings. Unless it is said below, a deep level stays put while those edges move, so its depth changes by that edge's shift.", "The formation energies and levels are from single points in our DFT code with r²SCAN, at the same k-point, on the structures that VASP relaxed: the perfect cell's and the defect's at a charge of +2, and also as the trapped electron distorts it. The elements' energies are our DFT code's too, as the chemical potentials are. The structures, the spins, the orbitals that decide which states count, the band masses and the relaxation that follows a capture are VASP's. So are r²SCAN's own gap and band edges above, and the energy by which the perfect crystal traps a carrier, which therefore compares only roughly with the energies here.", "At the level (+2/+1) the electron is localised on a single Ti (one with 6 O neighbours). Its energy is taken from the orbital that it fills, in the distorted cell with that orbital empty, since r²SCAN would spread it out, and moves with the conduction-band bottom from r²SCAN to HSE06. The level (+1/0) isn't given: a further electron may well be held like the one before it, but this method can't show how deeply. It isn't known whether the defect can turn negative.", "At a charge of +2, it has 6 O at 1.91 to 2.10 Å, where Mg had 6 O at 2.00 to 2.20 Å. At a charge of +1 the defect has the localised electron. 78% of its orbital is on one Ti. The Ti's 6 bonds to O, of 1.91 to 2.10 Å, lengthen by between 0.04 and 0.11 Å.", "At a charge of +1 the defect can capture a hole from the valence-band top, which frees 3.78 eV. The atoms then move, by 1.1 amu^½ Å in mass-weighted distance, and give 0.82 eV to phonons, so the emission peaks at 2.95 eV. Of that relaxation, 0.35 eV is the correction for the cell's size, mostly for the ions' polarisation beyond it. The motion and its forces are only those within the cell. By the forces that set off that motion, the phonons' mean energy is 82 meV, and so the Huang–Rhys factor is 10. That makes the band 0.61 eV wide at half its height in the cold, and 0.64 eV at 300 K. The two states' parabolas cross 2.6 eV up, which is the classical barrier to capture without light. Any error in HSE06's gap passes into these energies. Stiff modes rule the phonons' mean energy, so the Huang–Rhys factor is a lower bound. The hole is taken from its band's edge, though by this method it first traps itself in this crystal, by 0.59 eV, which would lower the zero-phonon line by as much. In our tests in GaN, this method's emission peaks were 0.15 to 0.9 eV too low.", "By this method an electron also traps itself in the perfect crystal, by 0.24 eV, so no more than the rest of its depth binds it to the defect.", "These numbers aren't settled, and are only for information. With the Fermi level at the valence-band top, the formation energy came out at 0.45 eV or less at a charge of 0. A bound isn't a run's energy, but that of the next charge with a weakly bound carrier added.", "O₂ is taken as no richer than at 1000 K and 1 bar, and all else is at 0 K. With the Fermi level less than 3.98 eV above the valence-band top its energy is below zero, so it would form until it had pushed the Fermi level back."]}, "run_times": {"this_property": ["Our DFT code, r²SCAN single point, 4 runs: from 5 s (16 atoms, 48 k-points) to 53 s (80 atoms, 1 k-point, charged cell) on 4 vCPUs, summing to 2.5 min.", "Our DFT code, HSE06 single point with band energies (16 atoms, 30 k-points, bands at 3 k-points): 40 s on 16 vCPUs (AMD EPYC).", "Our DFT code, r²SCAN single point with band energies, 2 runs (16 atoms, 108 k-points): 7 s (bands at 4 k-points) and 12 s (bands at 15 k-points) on 4 vCPUs.", "Our DFT code, r²SCAN DFPT Γ-point phonons, permittivity and Born charges with their ground state (16 atoms, 48 k-points, further k-points of its own for the field's response): 28 s on 16 vCPUs (AMD EPYC).", "pydefect, finite-size charge corrections, 13 runs: 2 to 7 s each on 4 vCPUs, summing to 45 s.", "Its runs, timed or not, include those on the perfect crystal, and any on an element, but not those behind its hull of competing phases."]}}